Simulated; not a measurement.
{"formula": "PtAu5Zn6", "space_group": "Immm", "property": "Mössbauer parameters", "of": {"nucleus": "197Au"}, "method": {"name": "r²SCAN", "program": "dft", "known_error": "Those of linear gold(I) were 11 to 38% too small, and those of square-planar gold(III) up to 1.9 mm/s off, most of all where the measured one is near zero."}, "notes": ["Spin–orbit coupling is left out, which can move the gradients at and beside Pt and Au. In our tests it moved some heavy elements' by next to nothing, and Bi's in Bi₂Se₃ by over half.", "Where the asymmetry is near 1, the signs and Vzz's axis say little."], "caution": "Some of these results are doubtful; see the notes after them.", "values": {"sites": {"Au1": {"isomer_shift_mm_per_s": null, "quadrupole_splitting_mm_per_s": -1.05, "Vzz_1e21_V_per_m2": -9.9, "asymmetry": 0.1, "Vzz_axis": "along b"}, "Au2": {"isomer_shift_mm_per_s": null, "quadrupole_splitting_mm_per_s": 0.26, "Vzz_1e21_V_per_m2": 2.15, "asymmetry": 0.88, "Vzz_axis": "along c"}, "Au3": {"isomer_shift_mm_per_s": null, "quadrupole_splitting_mm_per_s": 0.06}}}, "structure": {"cell": {"a": 4.479, "b": 6.124, "c": 13.46}, "sites": [["Pt", "2a", 0, 0, 0], ["Au", "2d", 0.5, 0, 0.5], ["Au", "4i", 0, 0, 0.3352], ["Au", "4j", 0.5, 0, 0.1739], ["Zn", "4h", 0, 0.2643, 0.5], ["Zn", "8l", 0, 0.2431, 0.1619]], "relaxed_in": "r²SCAN", "starting_structure": "a calculated one from the Alexandria database"}, "ground_state": {"method": "r²SCAN", "program": "dft", "energy_above_hull_meV_per_atom": 18, "magnetic_order": "none"}, "notes_on_the_results": {"notes": ["The parameters are for atoms at rest. Velocities are for the γ ray of 77.3 keV. The splitting has the sign of eQVzz, for the ground level's tabulated quadrupole moment Q of +547 mb (Stone, IAEA, INDC(NDS)-0833, 2021). A site's number counts its element's sites in the structure's order.", "At Au1 the isomer shift comes out as +1.42 mm/s.", "At Au1, a coarser mesh of k-points changes the quadrupole splitting by 0.06 mm/s.", "At Au2 the isomer shift comes out as +2.12 mm/s.", "At Au2, a coarser mesh of k-points changes the quadrupole splitting by 0.05 mm/s.", "At Au3 the isomer shift comes out as +1.86 mm/s.", "At Au3, a coarser mesh of k-points changes the quadrupole splitting by 0.03 mm/s.", "So its gradient, in 10²¹ V/m², isn't given as a value: Vzz = +0.56 along c and η = 0.69.", "By Löwdin's projections in the DFT code, Au1's d orbitals hold 9.79 electrons, and dxy + dx²−y² − (dxz + dyz)/2 − dz² is +0.01, with z along the axis of Vzz; Au2's d orbitals hold 9.79 electrons, and dxy + dx²−y² − (dxz + dyz)/2 − dz² is 0.00, with z along the axis of Vzz; Au3's d orbitals hold 9.79 electrons, and dxy + dx²−y² − (dxz + dyz)/2 − dz² is 0.00, with z along the axis of Vzz. These counts move charge from anions to cations, so they compare only between sites with like neighbours, and to about 0.03 electron. A positive imbalance makes Vzz more positive, but uneven p orbitals, which aren't counted, often outweigh it.", "The isomer shift is against a source in Pt, from the density at the nucleus by a straight line that is fitted to the measured shifts of 12 sites. It misses those by nearly a fifth of their range, so the shift isn't given as a value."]}, "run_times": {"this_property": ["r²SCAN single point with electric field gradients (12 atoms, 1,125 k-points): 90 s on 4 vCPUs (Intel Xeon).", "r²SCAN single point with electric field gradients on a coarser k-mesh as a check (12 atoms, 480 k-points): 26 s on 4 vCPUs (Intel Xeon).", "r²SCAN single point (12 atoms, 480 k-points): 55 s on 4 vCPUs (AMD EPYC).", "Together these used 11 vCPU-minutes."]}}